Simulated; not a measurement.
{"formula": "AsP5", "space_group": "Cm", "property": "point defect", "of": {"defect": "N on P's site", "site": ["P", "2a", 0.6025, 0, 0.701]}, "method": {"name": "r²SCAN+rVV10 supercell at one k-point, searched from several starting structures in PBEsol, corrected for its size, and set against HSE06's band edges", "program": "VASP 6.6.1, with our DFT code for the band edges and the permittivity, and pydefect 0.10.1 for the correction"}, "notes": ["N₂ is taken as no richer than at 1000 K and 1 bar, and all else is at 0 K.", "An electron that might trap itself beside it wasn't sought. Only the nearest neighbours are listed, so longer bonds may be left out."], "caution": "Some of these results are doubtful; see the notes after them.", "structure": {"cell": {"a": 10.765, "b": 3.351, "c": 8.118, "beta": 121.87}, "sites": [["As", "2a", 0, 0, 0], ["P", "2a", 0.0369, 0, 0.4886], ["P", "2a", 0.2589, 0, 0.1387], ["P", "2a", 0.4263, 0, 0.7675], ["P", "2a", 0.6025, 0, 0.701], ["P", "2a", 0.7919, 0, 0.3449]], "relaxed_in": "r²SCAN+rVV10", "starting_structure": "a calculated one from the Alexandria database"}, "values": {"host_band_gap_eV": 0.77, "stable_charges": [0], "transition_levels": [], "formation_energy_with_fermi_level_at_valence_band_top_eV": {"0": 1.91, "-1": 2.81, "-2": 3.49}, "formation_energy_with_fermi_level_in_mid_gap_eV": 1.91, "growth_for_these_energies": {"favours_the_defect": "most", "chemical_potentials_from_elements_at_0_K_eV": {"N": -1.03, "P": 0.0}, "in_equilibrium_with": ["the phases into which the crystal would decompose, in its place", "N₂ gas at 1000 K and 1 bar", "elemental P"]}}, "ground_state": {"method": "r²SCAN+rVV10", "program": "our DFT code", "energy_above_hull_meV_per_atom": 30, "magnetic_order": "none"}, "notes_on_the_results": {"notes": ["Charges from +2 to −2 were calculated, in a supercell of 48 atoms whose images lie 10.5 Å apart. There, at one mean-value k-point, away from Γ, VASP relaxed 16 defect structures with PBEsol, and then, with r²SCAN+rVV10, the best at each charge that the defect held. A relaxation stops, often at its first step in the second functional, once it is predicted to gain under 4 meV more in the first or 8 meV in the second, and that gain is counted. One that runs out of steps may have up to 50 meV left. The size correction (after Kumagai and Oba) uses a static permittivity of 8.3 to 12.9 by axis, from our DFT code's perturbation theory with r²SCAN. That functional gives this crystal a direct gap of only 0.41 eV, so the permittivity is a rough one, from a coarse k-mesh that avoids the points of high symmetry. Of three sites it is on the one that is lowest at a charge of 0, by 0.02 and 0.48 eV in PBEsol. Its other charges were started only there, and on another site its levels may differ. Of the five sites that P has, only three were calculated.", "Aligned by the mean electrostatic potential, HSE06's valence-band top lies 0.20 eV below r²SCAN+rVV10's, and its conduction-band bottom 0.16 eV above r²SCAN+rVV10's, whose gap is 0.42 eV with the supercell's settings. Unless it is said below, a deep level stays put while those edges move, so its depth changes by that edge's shift.", "The defect is neutral at every Fermi level, with no level in the gap. No negative state was found to be stable in the gap (though the crossing (0/−2) lies only 0.02 eV inside the conduction band).", "At a charge of 0, it has 3 P at 1.78 Å, where P had 3 P at 2.23 Å, and lies 0.6 Å off the site.", "At a charge of −2 it or the atoms near it can rearrange, but the best such structure that was found misses being stable by 0.04 eV where it comes nearest: it has 2 P at 1.62 Å, where P had 3 P at 2.23 Å (of which 1 P is now 3.18 Å away), and lies 0.7 Å off the site.", "These energies put the crystal 30 meV per atom above its competing phases of other formulas, so it is taken as level with them, which narrows the chemical potentials' range or fixes them.", "The remaining notes are on the crystal's structure and ground state.", "In r²SCAN+rVV10, a gap as narrow as this crystal's is often half the real one, or less."], "on_the_method": {"known_error": "This sort of defect wasn't checked systematically, but donors' levels deeper than 0.1 eV were 0.4 eV from measured ones on average, and anion vacancies' 0.6 eV; formation energies were 0.5 eV off for Schottky and Frenkel pairs, nearly all in halides, and a like calculation of neutral oxygen vacancies was 0.8 eV off."}}, "run_times": {"this_property": ["Our DFT code, r²SCAN single point, 2 runs (6 atoms): 6 s (81 k-points) and 12 s (300 k-points) on 4 vCPUs (AMD EPYC).", "Our DFT code, r²SCAN single point with band energies (6 atoms, 200 k-points, bands at 285 k-points): 12 s on 16 vCPUs (AMD EPYC).", "Our DFT code, r²SCAN single point with band energies (6 atoms, 200 k-points, bands at 16 k-points): 11 s on 4 vCPUs (AMD EPYC).", "Our DFT code, HSE06 single point with band energies (6 atoms, 135 k-points, bands at 5 k-points): 1.9 min on 16 vCPUs (Intel Xeon).", "Our DFT code, r²SCAN single point with band energies (6 atoms, 144 k-points, bands at 4 k-points): 5 s on 4 vCPUs (AMD EPYC).", "Our DFT code, r²SCAN DFPT permittivity and Born charges with their ground state (6 atoms, 81 k-points): 38 s on 16 vCPUs (AMD EPYC).", "Our DFT code, r²SCAN DFPT Γ-point phonons with their ground state (6 atoms, 81 k-points): 2.4 min on 16 vCPUs (AMD EPYC).", "pydefect, finite-size charge corrections, 14 runs: 2 to 3 s each on 4 vCPUs (AMD EPYC), summing to 40 s.", "Its runs, timed or not, include those on the perfect crystal, and any on an element, but not those behind its hull of competing phases."]}}